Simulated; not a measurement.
{"material": "amorphous Al₇₄Hf₂₆ oxide", "family": "amorphous high-κ oxides", "design": {"base": "Al", "second": "Hf", "second_percent": 26, "third": null, "third_percent": 0, "fourth": null, "fourth_percent": 0, "nitrogen": 0}, "nominal_atomic_percent": {"Al": 28.14, "Hf": 9.89, "O": 61.98}, "method": "One cell of this glass, which learned potentials quenched from the melt and DFT then relaxed. One cell's values scatter about the glass's. Springs kept the hot anions from pairing. So fast a quench leaves more disorder than a real glass has, and the composition may really crystallise or unmix. VASP then calculated the cells in r²SCAN+rVV10 at one k-point, without spin. A cell counts as relaxed if no force is over 0.15 eV/Å. A learned potential proposes how the ions follow a strain or a field, and directions in which it slides are pinned. That can leave one cell's modulus a fifth too high. The moduli are Voigt's averages, an upper bound. Neighbours are counted within 1.32 times the cation's usual distance to its three nearest anions, and their means are over the cations. The mean bond length averages each kind of bond's median. The formation energy is from the elements' crystals and molecules, whose runs had their own cutoff and k-meshes, with no correction. The electrons' responses are plain r²SCAN's. The spectrum is of independent electrons on a finer mesh, with the empty bands raised by HSE06's shift. Tauc's line is fitted where α is 30,000 to 200,000 per cm, and no gap is given where it ends well below the cells' lowest transitions. The index is at 633 nm, from ε∞ in a finite field, with that spectrum's dispersion.", "check_against_measurements": {"summary": "Against measurements on dense films and bulk glasses of oxides and oxynitrides, this method's mean error, and its root-mean-square error in a change, were: density 1% low and 5% (45 cases); Young's modulus 18% low and 21% (29 cases); index 1% high and 3% (34 cases); dielectric constant κ 3% low and 37% (76 cases); Tauc gap 13% low and 23% (31 cases, and 1 with no value). Over amorphous materials of all sorts, they were 1% high and 2% for 50 bond lengths, and 1% high and 13% for 53 coordination numbers. No formation energy or thermal conductivity was compared.", "properties": {"density": {"bar": "met", "least_change_taken_as_resolved": "12%"}, "Young's modulus": {"bar": "missed, with an error in a change of 21% (23% among films), against a bar of 11% and 64% for predicting no change", "least_change_taken_as_resolved": "26%"}, "refractive index": {"bar": "missed, with an error in a change of 4.1% among films, against a bar of 3.5% and 19% for predicting no change", "least_change_taken_as_resolved": "7%"}, "dielectric constant κ": {"bar": "missed, with an error in a change of 37% (45% among films), against a bar of 15% and 90% for predicting no change", "least_change_taken_as_resolved": "57%"}, "Tauc gap": {"bar": "missed, with an error in a change of 23%, against a bar of 9% and 39% for predicting no change", "least_change_taken_as_resolved": "26%"}, "mean bond length": {"bar": "missed, with an error in a change of 2.7% among films, against a bar of 2% and 22% for predicting no change", "least_change_taken_as_resolved": "4%"}, "mean coordination number": {"bar": "missed, with an error in a change of 13% (15% among films), against a bar of 10% and 69% for predicting no change", "least_change_taken_as_resolved": "17%"}}}, "atoms_in_the_cell": {"Al": 28, "Hf": 10, "O": 62}, "density_g_per_cm3": 5.048, "youngs_modulus_gpa": 142.607, "mean_coordination": 4.974, "mean_bond_length_angstrom": 1.895, "formation_energy_ev_per_atom": -3.349, "static_dielectric_constant": 10.182, "refractive_index": 1.783, "tauc_gap_ev": 5.82, "bulk_modulus_gpa": 115.202, "shear_modulus_gpa": 55.117, "electronic_dielectric_constant": 3.115, "hse06_gap_between_levels_at_gamma_ev": 5.397, "failures": [], "structure_from_the_learned_potential": {"cubic_cell_side_angstrom": 10.54, "positions_angstrom": {"Al": [[7.407, 4.275, 10.152], [0.37, 5.048, 4.486], [4.467, 5.636, 2.972], [7.075, 3.99, 2.396], [2.625, 3.6, 1.004], [5.279, 10.385, 7.889], [8.284, 9.783, 9.158], [4.839, 8.254, 6.188], [3.071, 0.554, 1.922], [3.012, 3.535, 3.892], [6.35, 0.428, 5.494], [9.892, 7.489, 3.442], [2.733, 6.265, 5.82], [4.892, 5.719, 8.074], [9.767, 2.538, 8.591], [0.533, 0.114, 10.52], [4.138, 2.535, 6.941], [8.262, 9.021, 1.378], [2.762, 1.339, 9.271], [10.097, 10.068, 4.191], [9.718, 5.72, 1.477], [9.239, 0.563, 6.716], [2.302, 9.149, 4.566], [3.384, 6.644, 0.14], [6.602, 3.713, 7.86], [0.803, 1.765, 2.585], [9.903, 2.94, 0.783], [2.464, 8.839, 8.524]], "Hf": [[1.591, 1.807, 5.716], [6.413, 6.805, 0.287], [8.395, 3.188, 5.596], [10.213, 7.784, 6.597], [5.916, 1.158, 10.523], [7.772, 1.15, 2.723], [9.546, 7.362, 9.754], [6.898, 6.271, 5.11], [5.219, 9.112, 2.838], [1.371, 5.416, 8.871]], "O": [[8.229, 3.051, 7.595], [6.625, 10.39, 9.045], [6.197, 5.313, 3.457], [9.573, 1.701, 1.999], [8.936, 8.485, 8.056], [8.313, 5.953, 10.525], [1.297, 3.586, 4.444], [9.337, 4.721, 5.033], [0.236, 1.119, 4.155], [6.069, 9.526, 6.42], [5.545, 6.691, 6.68], [2.2, 0.002, 5.57], [5.62, 7.838, 4.426], [4.269, 6.899, 1.702], [4.668, 0.016, 1.321], [7.696, 8.317, 10.197], [3.679, 4.16, 2.335], [4.063, 9.038, 7.747], [3.492, 2.718, 5.355], [2.231, 7.575, 9.755], [8.827, 9.771, 3.021], [9.068, 0.654, 8.417], [0.98, 6.255, 5.62], [4.435, 0.88, 9.07], [10.28, 2.005, 6.617], [6.887, 4.473, 6.077], [9.751, 9.704, 5.865], [8.824, 4.257, 1.874], [2.779, 4.976, 10.422], [6.639, 5.272, 8.786], [2.611, 1.883, 3.045], [4.801, 6.76, 9.609], [3.236, 7.914, 5.406], [4.833, 3.941, 7.644], [6.431, 2.834, 9.505], [10.278, 6.409, 8.131], [6.124, 0.13, 3.772], [8.929, 3.412, 9.977], [7.443, 0.073, 1.001], [3.255, 9.589, 3.147], [6.648, 8.128, 1.842], [7.995, 1.039, 5.528], [0.193, 1.761, 10.046], [6.346, 4.893, 0.97], [0.628, 8.64, 4.009], [9.753, 9.454, 10.479], [0.273, 5.953, 0.094], [3.089, 2.04, 0.345], [1.285, 8.5, 7.298], [0.943, 3.341, 1.57], [2.577, 2.003, 7.626], [1.315, 0.287, 1.568], [5.434, 1.356, 6.696], [3.475, 5.355, 4.461], [7.476, 2.892, 3.804], [8.747, 7.269, 4.837], [9.267, 7.517, 1.776], [3.04, 5.852, 7.534], [1.906, 10.316, 9.406], [6.594, 2.376, 1.594], [0.582, 3.779, 8.43], [0.163, 5.964, 3.008]]}}, "structure_relaxed_by_dft": {"cubic_cell_side_angstrom": 10.513, "positions_angstrom": {"Al": [[7.402, 4.259, 10.145], [0.348, 5.041, 4.462], [4.467, 5.632, 2.972], [7.046, 3.973, 2.399], [2.643, 3.599, 0.995], [5.262, 10.358, 7.857], [8.252, 9.766, 9.14], [4.837, 8.221, 6.175], [3.074, 0.524, 1.96], [3.014, 3.534, 3.89], [6.335, 0.423, 5.464], [9.861, 7.486, 3.416], [2.721, 6.247, 5.8], [4.865, 5.706, 8.059], [9.743, 2.526, 8.57], [0.541, 0.113, 10.505], [4.121, 2.522, 6.95], [8.232, 8.998, 1.36], [2.732, 1.349, 9.257], [10.067, 10.053, 4.183], [9.681, 5.707, 1.46], [9.218, 0.56, 6.71], [2.292, 9.114, 4.566], [3.353, 6.645, 0.157], [6.585, 3.712, 7.846], [0.81, 1.762, 2.586], [9.904, 2.934, 0.781], [2.453, 8.819, 8.496]], "Hf": [[1.593, 1.814, 5.693], [6.403, 6.776, 0.239], [8.389, 3.166, 5.592], [10.179, 7.762, 6.57], [5.872, 1.165, 10.492], [7.746, 1.138, 2.71], [9.542, 7.357, 9.73], [6.895, 6.233, 5.109], [5.205, 9.052, 2.817], [1.369, 5.405, 8.839]], "O": [[8.208, 3.038, 7.586], [6.602, 10.381, 9.01], [6.188, 5.288, 3.459], [9.557, 1.687, 1.979], [8.916, 8.474, 8.035], [8.305, 5.938, 10.497], [1.286, 3.587, 4.426], [9.275, 4.734, 5.001], [0.218, 1.133, 4.148], [6.055, 9.496, 6.392], [5.544, 6.664, 6.672], [2.2, 0.006, 5.548], [5.61, 7.788, 4.407], [4.238, 6.906, 1.718], [4.65, 10.502, 1.31], [7.675, 8.296, 10.15], [3.688, 4.146, 2.333], [4.057, 9.004, 7.733], [3.486, 2.735, 5.362], [2.202, 7.566, 9.734], [8.805, 9.739, 3.003], [9.06, 0.659, 8.414], [0.97, 6.239, 5.597], [4.409, 0.896, 9.018], [10.245, 2.012, 6.593], [6.856, 4.435, 6.073], [9.742, 9.685, 5.855], [8.793, 4.242, 1.864], [2.777, 4.971, 10.395], [6.627, 5.278, 8.785], [2.611, 1.868, 3.072], [4.756, 6.741, 9.581], [3.235, 7.89, 5.402], [4.809, 3.931, 7.659], [6.417, 2.838, 9.489], [10.253, 6.394, 8.102], [6.117, 0.107, 3.746], [8.917, 3.392, 9.96], [7.42, 0.076, 0.974], [3.248, 9.545, 3.148], [6.637, 8.09, 1.816], [7.98, 1.026, 5.509], [0.239, 1.766, 10.013], [6.324, 4.886, 0.978], [0.626, 8.623, 3.993], [9.73, 9.441, 10.462], [0.278, 5.922, 0.089], [3.123, 2.045, 0.347], [1.287, 8.475, 7.265], [0.965, 3.331, 1.572], [2.543, 2.005, 7.612], [1.325, 0.284, 1.576], [5.418, 1.35, 6.664], [3.47, 5.345, 4.451], [7.462, 2.872, 3.795], [8.724, 7.268, 4.822], [9.247, 7.507, 1.75], [3.028, 5.839, 7.51], [1.905, 10.284, 9.388], [6.551, 2.365, 1.598], [0.574, 3.771, 8.395], [0.151, 5.957, 2.986]]}}, "run_times": ["melt and quench on the learned potential PET-MAD-S 1.6 (with VASP's single points, to correct its pressure), 6 runs (97 to 100 atoms): 5,153 to 7,030 s each on 4 vCPUs (AMD EPYC).", "r²SCAN+rVV10 relaxation in VASP, 6 runs (97 to 100 atoms): 212 to 394 s each on 16 vCPUs (AMD EPYC, Intel Xeon).", "r²SCAN response to a field in VASP, 4 runs (100 atoms): 633 to 952 s each on 16 vCPUs (AMD EPYC, Intel Xeon).", "r²SCAN+rVV10 force constants in VASP, 4 runs (100 atoms): 414 to 661 s each on 16 vCPUs (AMD EPYC, Intel Xeon).", "r²SCAN+rVV10 elastic constants in VASP, 6 runs (97 to 100 atoms): 595 to 1,311 s each on 16 vCPUs (AMD EPYC).", "HSE06 levels in VASP, 4 runs (100 atoms): 147 to 267 s each on 16 vCPUs (AMD EPYC, Intel Xeon).", "r²SCAN optical spectrum in VASP, 4 runs (100 atoms): 359 to 614 s each on 16 vCPUs (AMD EPYC, Intel Xeon)."]}